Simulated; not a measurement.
{"formula": "In2Te2Se", "space_group": "I4_1md", "property": "orbital make-up of the electronic states", "method": {"name": "r²SCAN+rVV10, with Löwdin's projections of the states", "program": "our DFT code", "known_error": "In our tests on 61 crystals, our DFT code and VASP agreed within 0.05 eV on a centre and 1 point on a share nine times in ten, but another choice of orbitals often changes a share by 10 to 60% of itself, and typically moves a centre by 0.1 eV, or by 0.3 for an early metal's d and 0.7 for a metal's p."}, "notes": ["Our DFT code projects the states on free atoms' orbitals, made orthogonal by Löwdin's method, and our own script averages over energy, so counts and shares are approximate.", "A shell's centre is the mean energy of the middle 80% of its filled states, over all its element's atoms, and its marks are the means around their 10% and 90% points. Its count includes its share of the bonds, so a formally empty shell has one too.", "Energies are from the valence-band top, and states are counted down to −17 eV. A shell may have gaps between its marks, so its centre is a mean and needn't be a level. Weight in a distant band can pull a mark far out, and the centre too.", "The shares of the highest filled and the lowest empty state are means over any states that are degenerate with them. Those within 0.3 eV can differ, since a flatter band nearby can outweigh that state.", "The rest of the states lies in shells that aren't named, such as most elements' outer s, or in no orbital, as between the atoms.", "These states are calculated without spin–orbit coupling, which would split In 5p, Se 4p and Te 5p.", "The remaining notes are on the crystal's structure and ground state.", "The gap in r²SCAN+rVV10 is typically 20 to 30% too narrow, by our tests.", "With spin–orbit coupling a gap in r²SCAN+rVV10 is usually too narrow, so it needn't be nearer the real one than the gap without."], "structure": {"cell": {"a": 7.917, "c": 12.769}, "sites": [["In", "8b", 0, 0.2413, 0], ["Te", "8b", 0, 0.2371, 0.2191], ["Se", "4a", 0, 0, 0.6315]], "relaxed_in": "r²SCAN+rVV10", "starting_structure": "a calculated one from the Alexandria database"}, "values": {"filled_shells": {"In 5s": {"electrons_per_atom": 1.1, "centre_eV": -5.81, "lower_mark_eV": -11.5, "upper_mark_eV": -3.9}, "In 5p": {"electrons_per_atom": 1.7, "centre_eV": null, "lower_mark_eV": null, "upper_mark_eV": -1.4}, "Te 5s": {"electrons_per_atom": 1.7, "centre_eV": -10.68, "lower_mark_eV": -11.8, "upper_mark_eV": -6.5}, "Te 5p": {"electrons_per_atom": 4.3, "centre_eV": -2.21, "lower_mark_eV": -5.0, "upper_mark_eV": -0.7}, "Se 4p": {"electrons_per_atom": 4.6, "centre_eV": -1.92, "lower_mark_eV": -4.5, "upper_mark_eV": -0.8}}, "shares_within_0.3_eV_of_the_valence_band_top_percent": {"Te 5p": 76, "Se 4p": 15, "In 5p": 4, "Te 5s": 2, "the rest": 2}, "shares_within_0.3_eV_of_the_conduction_band_bottom_percent": {"In 5s": 38, "Te 5p": 31, "Se 4p": 12, "In 5p": 10, "Te 5s": 2, "the rest": 8}, "shares_of_the_highest_filled_state_percent": {"Te 5p": 77, "Se 4p": 17, "In 5p": 2, "Te 5s": 1, "the rest": 2}, "shares_of_the_lowest_empty_state_percent": {"In 5s": 44, "Te 5p": 23, "Se 4p": 16, "Te 5s": 5, "In 5p": 2, "the rest": 9}}, "ground_state": {"method": "r²SCAN+rVV10", "program": "our DFT code", "energy_above_hull_meV_per_atom": 83, "magnetic_order": "none"}, "notes_on_the_results": {"notes": ["Part of In 5p lies far down, among the s bands, which pull its lower mark down to −11.6 eV, and can pull its centre too, which comes out at −4.44 eV, so neither is given as a value."]}, "run_times": {"this_property": ["Our DFT code, r²SCAN+rVV10 single point with density of states (10 atoms, 4×4×4 k-mesh, 9×9×9 k-mesh for the density of states): 41 s on 16 vCPUs (AMD EPYC)."]}}